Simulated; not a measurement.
{"formula": "Li3Ni(CO3)(PO4)", "space_group": "P2_1/m", "property": "magnetic ground state among collinear orders", "method": {"name": "r²SCAN+U (U = 2.4 eV on Ni)", "program": "dft", "known_error": "On oxides and halides with a U in our tests, it told rightly whether a magnet has a net moment or is an antiferromagnet in 158 of 184, missed measured ordered moments by 0.3 μB on average, and gave an order to 10 of 11 that really have none. Its competing phases and elements may have used any of our builds. Put on one zero, their energies agreed within 0.13 meV per atom in nine of ten, but about one magnetic run in fifty ended in another state."}, "notes": ["The moments are spins alone, and a site's is that within a sphere whose radius is about 0.4 of its atom's shortest bond.", "A label such as O2 counts that element's sites, in the structure's order.", "In our tests on oxides of divalent Mn or Ni, the gap in r²SCAN with a U was mostly too narrow, by up to 1.8 eV."], "caution": "Some of these results are doubtful; see the notes after them.", "values": {"magnetic_order": "antiferromagnetic", "kind_of_order_is_decided_in_this_method": true, "net_moment_μB_per_formula_unit": 0.0, "site_moments_μB": {"Ni": [1.7, -1.7], "O2": [0.03, -0.03], "O3": [0.03, -0.03], "O5": [0.03, -0.03]}, "list_of_orders": [{"order": "the ground state's order (spins opposed in half of the Ni–Ni pairs at 4.81 Å, none at 4.90 Å, half at 4.95 Å and half at 6.52 Å)", "energy_meV_per_magnetic_atom": -4.5}, {"order": "spins opposed in half of the Ni–Ni pairs at 4.81 Å, all at 4.90 Å, half at 4.95 Å and half at 6.52 Å", "energy_meV_per_magnetic_atom": -4.5}, {"order": "spins opposed in all of the Ni–Ni pairs at 4.81 Å, all at 4.90 Å, none at 4.95 Å and all at 6.52 Å", "energy_meV_per_magnetic_atom": 0.0}, {"order": "spins opposed in all of the Ni–Ni pairs at 4.81 Å, all at 4.90 Å, none at 4.95 Å and none at 6.52 Å", "energy_meV_per_magnetic_atom": 0.0}, {"order": "parallel spins", "energy_meV_per_magnetic_atom": 0}]}, "structure": {"cell": {"a": 4.9, "b": 6.34, "c": 8.311, "beta": 95.58}, "sites": [["Li", "2e", 0.2081, 0.25, 0.1039], ["Li", "4f", 0.2635, 0.5142, 0.7262], ["Ni", "2e", 0.7914, 0.25, 0.6682], ["C", "2e", 0.6816, 0.25, 0.9588], ["P", "2e", 0.2715, 0.25, 0.4126], ["O", "2e", 0.1639, 0.25, 0.5787], ["O", "2e", 0.4966, 0.25, 0.8365], ["O", "2e", 0.5891, 0.25, 0.4367], ["O", "2e", 0.6128, 0.25, 0.1037], ["O", "2e", 0.9329, 0.25, 0.928], ["O", "4f", 0.1666, 0.062, 0.3059]], "relaxed_in": "r²SCAN+U (U = 2.4 eV on Ni)", "starting_structure": "a calculated one from the Materials Project"}, "ground_state": {"method": "r²SCAN+U", "program": "dft", "energy_above_hull_meV_per_atom": 51}, "notes_on_the_results": {"notes": ["By their coarse meshes of k-points, the list's energies can be several meV off.", "Spins are opposed in half of the Ni–Ni pairs at 4.81 Å and in none at 4.90 Å.", "This is the lowest state found from 11 collinear starts. The list's distances and energies, per Ni, are from rougher runs with fewer k-points, on the structure relaxed from parallel spins. With the full k-points, and relaxed only where that promised a gain, this state lies 4.5 meV per Ni below parallel spins. Relaxing this order promised next to no gain, so its structure is the one to which the parallel start relaxed. The list leaves out further states, from 0.0 up."]}}